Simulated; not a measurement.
{"defect": "a dangling bond on C, backed by three Si (a C adatom over a second-layer C)", "passivant": "NH₂", "place": "0.4 Å into the amorphous SiO₂ from interface 1, the Si face, (0001), of 4H-SiC under SiO₂", "stack": "SiO₂ on the polar faces of 4H-SiC", "series": ["one dangling bond's passivants (at H182, a dangling bond on C, backed by three Si (a C adatom over a second-layer C)) in a stack of SiO₂ on the polar faces of 4H-SiC, by the passivant", "NH₂ on the dangling bonds in a stack of SiO₂ on the polar faces of 4H-SiC"], "model": "The clean cell has 282 atoms and is 11.1 × 11.1 Å in the plane. It repeats 15 Å of 4H-SiC and 11 Å of amorphous SiO₂, with no vacuum. In the plane the 4H-SiC has r²SCAN's lattice constant (a = 3.078 Å). The film is one small, fully bonded network of about 2.2 g/cm³, which stands in for the glass. Interface 1 has 11 Si–O bonds to the film, with one C adatom on three Si. Interface 2 has eight C–Si and three C–O bonds to the film. The cell is one of 48 networks that were annealed by switching bonds under a model of springs, with eight H atoms on chosen sorts of site. The learned potential PET-MAD relaxed the lowest, and r²SCAN chose among eight for a low energy, a clean gap, a small field in the channel and a usual density. The cell was aged until 47 anneals and pushes with PET-MAD proposed nothing that r²SCAN put 0.01 eV lower. r²SCAN then relaxed its atoms and its period. A real interface has many local structures, and this is only one.", "method": "Plane-wave PAW DFT in our DFT code, with waves that fade out about a cutoff of 510 eV and end at 561, the one k-point (¼, ¼, ¼) and 0.01 eV of Gaussian smearing. The meta-GGA r²SCAN and the screened hybrid HSE06 each relaxed all the atoms, at a fixed lattice. The learned potential PET-MAD, which knows no charge, relaxed 11 starts of the bare defect and 158 with the passivant, and proposed their forms. Rough neutral single points, and then the relaxed states' orbitals, suggested which charges could be stable with the Fermi level between about -1.6 and 4.7 eV on HSE06's scale below. No charge past ±4 was tried, nor past ±2 in a cell that differs from the clean one only by an O atom or an added H. r²SCAN relaxed the likeliest forms, and any that were built by rule, with the charge +1, 0 or −1 when bare and +4, +2, +1 or 0 with the passivant. In each charge that the passivated one held, it also relaxed any new form among the lowest two that another learned potential found from those forms and 32 or more distortions. For the passivated defect that search had two rounds, whose starts and forms are counted together, repeats included. The second had more and other distortions, and handed up to twice as many forms to r²SCAN. HSE06 relaxed the lowest of them, and further starts. Each charge's lowest state was then solved again with a free spin and a search for lower electronic states. A charge counts only if it stays at the defect, and its periodic images are removed by this study's own solution of Komsa and Pasquarello's model for layered dielectrics. The single points are only of the charges that HSE06 holds. So small a cell can't show a shallow level. A layer's band edges are calculated apart, in the same functional on a k-mesh, and lined up by the potential at its inner atoms. They are the bulk material's, and lack a thin layer's confinement, though a monolayer's are those of the lone sheet. A crystal's have r²SCAN's shift from spin–orbit coupling, which nothing else has, and a glass's lie in the tails of its bands. No energy has vibrations or temperature.", "known_errors": "Against 10 measured activation energies of H₂'s reaction with dangling bonds and of the H's loss, with zero-point terms, HSE06 was 0.35 eV off on average (16% of their size). That missed our marks, but beat predicting no change between like cases. The others' mean misses were: HISS 0.36 eV (17%), r²SCAN 0.39 eV (18%). At the Si and Ge of a channel, its barriers counted from H₂ in the gas were on average 0.33 eV too low (21%), and its energies to free an H atom 0.48 eV too high (18%). Some of the measured barriers count from H₂ dissolved in the oxide, which could move that first error by 0.1 eV (6%) either way. Those are all in Si, SiGe, SiC or SiO₂, and no other material's, passivant's or step's energy was checked. r²SCAN's anharmonic X–H stretches were on average 2.6% from 12 measured ones, some of them on free surfaces. That failed our check, as it did no better between like cases than predicting no change. Against 10 measured levels of dangling bonds at Si and SiC under SiO₂, HSE06 was 0.58 eV off on average (28% of the gap). That failed our check, as it did no better between like cases than predicting no change. On Si its +1/0 levels were on average 0.31 eV too low (28%), and its 0/−1 levels 0.13 eV too high (12%). On SiC those of a C adatom over a second-layer C, which may not be the measured centre, were 2.01 eV too high (62%). On the hollow site, which was tried afterwards, its +1/0 level was 0.43 eV too low (13%), and its 0/−1 level 0.92 eV too high (28%). Against 46 measured levels of main-group defects in bulk crystals, placed in the middle of such stacks' channels, HSE06 gave a value for 43, and was 0.13 eV off on average (7% of the gap). That missed our marks, but beat predicting no change between like cases. Against 24 measured levels of transition metals placed likewise, HSE06 was 0.18 eV off on average (13% of the gap). That passed our check. Against 9 measured levels in insulators, which are less surely assigned, HSE06 gave a value for 7, and was 0.54 eV off on average (8% of the insulator's calculated gap), mostly too low. That missed our marks, but beat predicting no change between like cases. Against 36 measured valence offsets at insulators, HSE06 was 0.73 eV off on average (36% of their size), mostly too low. That missed our marks, but beat predicting no change between like cases. HSE06's isotropic hyperfine couplings were a median of 22% from 9 measured ones. That missed our marks, but beat predicting no change between like cases. This stack's HSE06 barrier for holes from 4H-SiC into amorphous SiO₂, at its (0001) face, is 0.64 eV (23%) under the median of 4 laboratories' measurements, which span 1.1 eV. This stack's HSE06 barrier for electrons from the valence edge of 4H-SiC into amorphous SiO₂, at its (0001) face, is 0.72 eV (12%) under one laboratory's measurement. A 4×4 k-mesh moved r²SCAN's formation energies of seven defects by up to 0.03 eV (about 1%) in a stack on Si that is 12 Å wide, and a Si vacancy's by 0.18 eV (about 5%) in one of 11 Å. The search for forms had one round unless the method says two, and it can miss a lower one, above all in a glass. After one round, a harder search put some charge over 0.1 eV lower in r²SCAN in 18 of 70 random defects, by 0.55 eV on average (19% of those formation energies) and up to 1.3. After two, a third round did so in 8 of 50 others, by 0.47 eV on average (23% of those formation energies) and up to 1.0. A state with fewer than two unpaired electrons had our DFT code's light search for lower electronic states, and its standard one lowered none of 180 such states. In 139 defects, VASP's r²SCAN levels on the same structures differed by 0.02 eV on average (0.8% of the first layer's HSE06 gap). In 73 cases drawn at random, a wider search from another seed found a passivated form over 0.1 eV lower in r²SCAN for 21, by up to 3.44 eV (74% of its binding energy). In 69 cases, VASP's r²SCAN binding energy on the same structures differed by 0.03 eV on average (0.5%).", "notes": ["The stack was built round an H atom at this site, so a larger passivant may have less room than one that was there as the insulator grew.", "In each charge the search preferred forms in which the passivant stays as a cap on that atom. One with other bonds can be lower.", "In HSE06 the passivant isn't only a cap, as it also bonds to other atoms: in charge +2 and +1, Si176. Such a charge's energies aren't those of one bond.", "Where a charge has rebonded, that goes into its binding and reaction energies too.", "Bare: The defect may have further levels in its own layer's wider gap, since a charge whose orbital lies in the bands of 4H-SiC can't be kept on it here.", "Bare: At a level outside the gap of 4H-SiC, one of the two charges would in time give its carrier to those bands. It stays at the defect here, since this thin cell's gap is wider or its own atoms hold it.", "With the passivant: In HSE06's charge +2 and +1 every held start rebonded, so that the defect left the site at which it was made, or spread into the glass. A level to a charge that stayed includes that rearrangement, which needn't be undone when the carrier returns.", "With the passivant: The defect may have further levels in its own layer's wider gap, since a charge whose orbital lies in the bands of 4H-SiC can't be kept on it here.", "With the passivant: In charge 0 it lies 1.7 Å into the amorphous SiO₂ from interface 1, the Si face, (0001), of 4H-SiC under SiO₂."], "conventions": "Edges, levels and orbitals count from each functional's own valence edge of 4H-SiC, where that layer comes nearest to the bare defect. A built-in field makes that edge vary with depth, which moves any energy that changes the charge. A binding energy is what it takes to remove the passivant, and a reaction energy is negative where passivation gives energy off. An energy at an edge or at mid-gap has the Fermi level there in 4H-SiC, and each defect in its lowest held charge. Atoms keep their numbers in the clean stack, added ones follow those, and z runs across the layers. Each near atom is at its periodic image nearest the defect, so a bond may cross the cell's edge. An IAO charge is an atom's charge in our DFT code's intrinsic atomic orbitals.", "band_edges_eV": {"HSE06": {"4H-SiC": {"valence": 0.0, "conduction": 3.13}, "amorphous SiO₂": {"valence": -2.2, "conduction": 5.27}}, "HISS": {"4H-SiC": {"valence": 0.0, "conduction": 3.67}, "amorphous SiO₂": {"valence": -2.58, "conduction": 5.97}}, "TASK": {"4H-SiC": {"valence": 0.0, "conduction": 2.96}, "amorphous SiO₂": {"valence": -2.04, "conduction": 6.45}}, "r²SCAN": {"4H-SiC": {"valence": 0.0, "conduction": 2.6}, "amorphous SiO₂": {"valence": -1.78, "conduction": 4.58}}, "G₀W₀ from HSE06, in the bulk crystal, on HSE06's scale, with no like correction to the defect's levels": {"known_error": "G₀W₀'s edges aren't shown to be better than the hybrids'. It has no vertex terms or vibrations, its gap of Si is 1.41 eV, or 26% over the 1.12 measured at room temperature, and a start from r²SCAN made seven crystals' gaps 6 to 15% narrower.", "4H-SiC": {"valence": -0.68, "conduction": 3.01}}}, "binding_energy_eV": {"against a free NH₂ radical": {"with both in charge +1": {"HSE06": 2.97, "HISS": 3.08, "r²SCAN": 3.04}, "with both in charge 0": {"HSE06": 3.7, "HISS": 3.72, "r²SCAN": 3.59}, "at the valence edge": {"HSE06": 4.06, "HISS": 4.44, "r²SCAN": 3.62}, "at mid-gap": {"HSE06": 2.97, "HISS": 3.08, "r²SCAN": 3.04}, "at the conduction edge": {"HSE06": 3.7, "HISS": 3.72, "r²SCAN": 3.59}}}, "reaction_energy_at_mid-gap_eV": {"exchanging atoms with N₂ molecules and H₂ molecules": {"HSE06": -1.49, "HISS": -1.73, "r²SCAN": -1.56}, "from NH₃, giving off 1/2 H₂": {"HSE06": -0.38, "HISS": -0.5, "r²SCAN": -0.57}}, "effect on the gap of 4H-SiC": {"bare, it has a deep level in the gap; with the passivant, it has a deep level in the gap, with a charge that has rebonded": ["HSE06", "HISS", "TASK", "r²SCAN"]}, "lowest_held_charges_as_the_Fermi_level_rises_through_that_gap": {"bare": {"HSE06": ["+1", "0"], "HISS": ["+1", "0"], "TASK": ["+1", "0", "−1"], "r²SCAN": ["+1", "0"]}, "passivated": {"HSE06": ["+2", "+1", "0"], "HISS": ["+2", "+1", "0"], "TASK": ["+2", "+1", "0"], "r²SCAN": ["+2", "+1", "0"]}}, "charge_transition_levels_eV": {"bare": {"+1/0": {"HSE06": 2.48, "HISS": 2.84, "TASK": 2.08, "r²SCAN": 2.0}, "0/−1": {"HSE06": 3.26, "HISS": 3.79, "TASK": 2.9, "r²SCAN": 2.85}}, "passivated": {"+2/+1": {"HSE06": 1.09, "HISS": 1.36, "TASK": 0.61, "r²SCAN": 0.57}, "+1/0": {"HSE06": 1.75, "HISS": 2.2, "TASK": 1.37, "r²SCAN": 1.45}}}, "agreement_of_the_functionals": {"spread_of_the_binding_energy_at_mid-gap": "0.11 eV, or 4% of HSE06's binding energy", "all_give_the_reaction_with_the_elements_one_sign": true}, "bare_at_mid-gap_in_HSE06": [{"charge": "+1", "net_spin_moment_mu_B": 0, "atoms": [{"atom": "C181", "bonds_angstrom": {"C160": 1.674, "Si178": 1.901, "Si176": 1.901, "Si175": 1.908}, "bond_angles_degrees": [62.8, 62.9, 63.1, 100.5, 101.0, 101.2], "iao_charge": -0.64, "iao_charge_in_the_clean_stack": -0.78}], "new_bonds_angstrom": {"C160–C181": 1.67}, "largest_move_of_a_host_atom_angstrom": {"within 5 Å": 0.48, "beyond": 0.04}, "included_correction_for_periodic_images_eV": 0.09}], "passivated_in_HSE06": [{"charge": "+2", "net_spin_moment_mu_B": 0, "atoms": [{"atom": "N283", "bonds_angstrom": {"H285": 1.024, "H284": 1.026, "C181": 1.484, "Si176": 1.911}, "bond_angles_degrees": [90.7, 105.5, 111.6, 111.8, 112.2, 124.4], "iao_charge": -0.52}, {"atom": "H284", "bonds_angstrom": {"N283": 1.026}, "iao_charge": 0.35}, {"atom": "H285", "bonds_angstrom": {"N283": 1.024}, "iao_charge": 0.35}, {"atom": "C181", "bonds_angstrom": {"N283": 1.484, "C160": 1.689, "Si178": 1.867, "Si175": 1.905}, "bond_angles_degrees": [63.5, 65.1, 101.6, 106.4, 117.2, 121.8], "iao_charge": -0.35, "iao_charge_in_the_clean_stack": -0.78}, {"atom": "Si176", "bonds_angstrom": {"C163": 1.817, "C158": 1.822, "C160": 1.867, "N283": 1.911}, "bond_angles_degrees": [81.4, 110.7, 111.8, 112.8, 115.9, 119.4], "iao_charge": 1.22, "iao_charge_in_the_clean_stack": 0.99}], "new_bonds_angstrom": {"C160–C181": 1.69, "Si176–N283": 1.91, "C181–N283": 1.48, "N283–H284": 1.03, "N283–H285": 1.02}, "broken_bonds_angstrom": {"Si176–C181": 2.43}, "largest_move_of_a_host_atom_angstrom": {"within 5 Å": 0.53, "beyond": 0.06}, "included_correction_for_periodic_images_eV": 0.42}, {"charge": "+1", "net_spin_moment_mu_B": 1, "atoms": [{"atom": "N283", "bonds_angstrom": {"H285": 1.021, "H284": 1.025, "C181": 1.482, "Si176": 1.973}, "bond_angles_degrees": [103.0, 104.7, 109.1, 110.2, 110.4, 119.3], "iao_charge": -0.51}, {"atom": "H284", "bonds_angstrom": {"N283": 1.025}, "iao_charge": 0.34}, {"atom": "H285", "bonds_angstrom": {"N283": 1.021}, "iao_charge": 0.34}, {"atom": "C181", "bonds_angstrom": {"N283": 1.482, "Si178": 1.956, "Si175": 2.007}, "bond_angles_degrees": [88.3, 105.2, 109.0], "iao_charge": -0.41, "iao_charge_in_the_clean_stack": -0.78}, {"atom": "Si176", "bonds_angstrom": {"C160": 1.825, "C163": 1.847, "C158": 1.857, "N283": 1.973}, "bond_angles_degrees": [89.4, 110.4, 111.2, 112.0, 112.9, 119.2], "iao_charge": 1.14, "iao_charge_in_the_clean_stack": 0.99}], "new_bonds_angstrom": {"Si176–N283": 1.97, "C181–N283": 1.48, "N283–H284": 1.02, "N283–H285": 1.02}, "broken_bonds_angstrom": {"Si176–C181": 2.72}, "largest_move_of_a_host_atom_angstrom": {"within 5 Å": 0.6, "beyond": 0.05}, "hirshfeld_spins": {"C181": 0.65}, "hyperfine_couplings_MHz": [{"atom": "C181", "isotope": "C-13", "isotropic": 218.4, "principal_values": [142.6, 149.5, 363.1]}, {"atom": "Si176", "isotope": "Si-29", "isotropic": -74.9, "principal_values": [-91.9, -66.8, -66.0]}, {"atom": "C160", "isotope": "C-13", "isotropic": 59.1, "principal_values": [50.7, 50.9, 75.8]}, {"atom": "H285", "isotope": "H-1", "isotropic": 19.1, "principal_values": [13.2, 13.6, 30.6]}], "localised_orbitals": [{"eV": -0.37, "spin": "up", "filling": 1.0, "share_on_the_near_atoms": 0.78, "largest_shares": {"C181": 0.44, "C160": 0.16}}, {"eV": 2.64, "spin": "down", "filling": 0.0, "share_on_the_near_atoms": 0.81, "largest_shares": {"C181": 0.48, "Si176": 0.09}}], "included_correction_for_periodic_images_eV": 0.12, "near_atoms_angstrom": {"N283": [-0.64, 0.52, -0.83], "C181": [0.34, -0.55, -1.1], "H285": [-1.3, 0.22, -0.11], "H284": [-0.17, 1.34, -0.43], "O244": [-0.18, -0.79, 2.12], "Si178": [1.5, 0.15, -2.52], "O247": [0.07, 1.88, 2.33], "O224": [-2.64, 0.69, 1.29], "Si175": [-0.43, -1.82, -2.45], "Si176": [-1.32, 0.97, -2.63], "Si200": [-0.25, -2.43, 2.03], "Si203": [-0.18, 0.47, 3.13], "H191": [1.55, -2.75, 0.74], "O278": [-1.41, -2.82, 0.97], "C160": [-0.13, -0.22, -3.35], "O277": [0.65, 3.3, -0.87], "O230": [-3.3, -0.93, -0.75], "O190": [1.17, -3.01, 1.58], "Si205": [-3.74, 0.32, 0.17], "C153": [1.99, 1.92, -3.03], "O281": [3.71, -0.01, 1.97], "Si188": [-3.0, 0.44, 2.91], "C163": [-0.95, 2.72, -3.09], "C152": [2.87, -1.01, -2.99], "C158": [-3.06, 0.51, -3.08]}}, {"charge": "0", "net_spin_moment_mu_B": 0, "atoms": [{"atom": "N283", "bonds_angstrom": {"H285": 1.007, "H284": 1.011, "C181": 1.384}, "bond_angles_degrees": [107.7, 112.6, 113.5], "iao_charge": -0.61}, {"atom": "H284", "bonds_angstrom": {"N283": 1.011}, "iao_charge": 0.31}, {"atom": "H285", "bonds_angstrom": {"N283": 1.007}, "iao_charge": 0.3}, {"atom": "C181", "bonds_angstrom": {"N283": 1.384, "Si178": 1.962, "Si175": 2.03, "Si176": 2.081}, "bond_angles_degrees": [81.7, 82.3, 83.4, 126.7, 129.7, 134.8], "iao_charge": -0.44, "iao_charge_in_the_clean_stack": -0.78}], "new_bonds_angstrom": {"C181–N283": 1.38, "N283–H284": 1.01, "N283–H285": 1.01}, "largest_move_of_a_host_atom_angstrom": {"within 5 Å": 0.5, "beyond": 0.12}, "localised_orbitals": [{"eV": 0.35, "spin": "both", "filling": 1.0, "share_on_the_near_atoms": 0.83, "largest_shares": {"N283": 0.3, "C181": 0.15, "Si176": 0.14, "C160": 0.06}}], "included_correction_for_periodic_images_eV": 0.0}], "hydrogen's_vibrations_in_r²SCAN": {"charge": "+1", "stretches_with_only_that_bond's_atoms_moving_per_cm": [{"bond": "N283–H285", "length_angstrom": 1.023, "with_H": {"harmonic": 3375, "anharmonic_fundamental": 3200}, "with_D": {"harmonic": 2466, "anharmonic_fundamental": 2373}}]}, "higher_forms_with_the_passivant": {"charge +2": {"r²SCAN": [{"eV_higher": 0.27, "net_spin_moment_mu_B": 0, "new_bonds_angstrom": {"C181–N283": 1.29, "N283–H284": 1.02, "N283–H285": 1.02}, "broken_bonds_angstrom": {"Si176–C181": 3.08}}]}, "charge +1": {"r²SCAN": [{"eV_higher": 0.36, "net_spin_moment_mu_B": 1, "new_bonds_angstrom": {"C181–N283": 1.31, "N283–H284": 1.02, "N283–H285": 1.01}, "broken_bonds_angstrom": {"Si176–C181": 3.0}}, {"eV_higher": 0.44, "net_spin_moment_mu_B": 1, "new_bonds_angstrom": {"C181–N283": 1.27, "N283–H284": 1.01, "N283–H285": 1.02}, "broken_bonds_angstrom": {"Si175–C181": 3.04}}, {"eV_higher": 1.31, "net_spin_moment_mu_B": 1, "new_bonds_angstrom": {"C160–C181": 1.71, "Si176–N283": 1.92, "C181–N283": 1.51, "N283–H284": 1.03, "N283–H285": 1.02}, "broken_bonds_angstrom": {"Si176–C181": 2.48}}]}}, "charges_tried_and_not_held_with_the_passivant": {"r²SCAN": {"+4": "a hole lay in the stack's own filled states, wholly or in part"}}, "run_times": ["r²SCAN relaxation in our DFT code, 8 runs (281 to 282 atoms): 48 to 208 s each on 16 vCPUs (AMD EPYC).", "search of the defect's forms with the learned potential PET-MAD, 3 runs (281 to 284 atoms): 1,344 to 2,414 s each on 16 vCPUs (AMD EPYC).", "r²SCAN single point with a search for lower states in our DFT code, 4 runs (281 to 282 atoms): 86 to 115 s each on 16 vCPUs (AMD EPYC).", "r²SCAN rough single points on the proposed forms in our DFT code, 4 runs (281 to 284 atoms): 34 to 134 s each on 16 vCPUs (AMD EPYC, AMD EPYC 9755, Intel Xeon 6975P-C).", "HSE06 relaxation in our DFT code, 4 runs (281 to 282 atoms): 171 to 343 s each on 16 vCPUs (AMD EPYC).", "HSE06 single point with a search for lower states in our DFT code, 4 runs (281 to 282 atoms): 28 to 35 s each on one H200.", "HISS single point with a search for lower states in our DFT code, 3 runs (281 to 282 atoms): 53 to 64 s each on one H200.", "HISS single point with a search for lower states in our DFT code, 4 runs (281 to 284 atoms): 46 to 56 s each on one H100.", "TASK single point with a search for lower states in our DFT code, 4 runs (281 to 282 atoms): 84 to 130 s each on 16 vCPUs (AMD EPYC).", "r²SCAN relaxation in our DFT code, 15 runs (284 atoms): 12 to 48 s each on one H100.", "relaxations with a learned potential, and not DFT, 6 runs (284 atoms): 11 to 20 s each on one shared H100.", "r²SCAN single point with a search for lower states in our DFT code, 3 runs (284 atoms): 14 to 18 s each on one H100.", "HSE06 relaxation in our DFT code, 3 runs (284 atoms): 15 to 22 s each on one H100.", "HSE06 single point with a search for lower states in our DFT code, 3 runs (284 atoms): 31 to 43 s each on one H100.", "TASK single point with a search for lower states in our DFT code, 3 runs (284 atoms): 11 to 14 s each on one H100.", "r²SCAN displacements of hydrogen in our DFT code (284 atoms): 722 s on 16 vCPUs (Intel Xeon 6975P-C)."]}